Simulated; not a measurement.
{"formula": "NaPbCrCl6", "space_group": "P-31c", "property": "orbital make-up of the electronic states", "method": {"name": "r²SCAN+U+rVV10 (U = 1 eV on Cr), with Löwdin's projections of the states", "program": "our DFT code", "known_error": "In our tests on eleven compounds of Cr to Ni, VASP's U, which acts on other orbitals than our DFT code's, gave the d states 1 to 9 points more of the valence edge, in one made the lowest empty state another band's, and moved the d states' centre up by up to 0.4 eV and the anion's p down by up to 0.6 in the five where those were compared, while another choice of orbitals often changes a share by 10 to 60% of itself."}, "notes": ["Our DFT code projects the states on free atoms' orbitals, made orthogonal by Löwdin's method, and our own script averages over energy, so counts and shares are approximate.", "A shell's centre is the mean energy of the middle 80% of its filled states, over all its element's atoms, and its marks are the means around their 10% and 90% points. Its count includes its share of the bonds, so a formally empty shell has one too.", "Energies are from the valence-band top, and states are counted down to −17 eV. A shell may have gaps between its marks, so its centre is a mean and needn't be a level. Weight in a distant band can pull a mark far out, and the centre too.", "The U lowers the filled states of the shell that it acts on and raises the empty ones, so these figures depend on its size.", "The shares of the highest filled and the lowest empty state are means over any states that are degenerate with them. Those within 0.3 eV can differ, since a flatter band nearby can outweigh that state.", "The rest of the states lies in shells that aren't named, such as most elements' outer s, or in no orbital, as between the atoms. Most metals' empty p shells aren't projected on, so their neighbours' counts and shares take in part of that weight.", "These states are calculated without spin–orbit coupling, which would split Pb 6p.", "The remaining notes are on the crystal's structure and ground state.", "In our tests on five chlorides and bromides, the gap in r²SCAN with a U was up to 1.5 eV too narrow.", "r²SCAN+U+rVV10 can choose the wrong magnetic order, or give one to a crystal that really has none."], "caution": "The crystal's structure or ground state is in some doubt; see the notes after the results.", "values": {"filled_shells": {"Pb 6s": {"electrons_per_atom": 2.0, "centre_eV": -5.93, "lower_mark_eV": -7.5, "upper_mark_eV": -0.3}, "Pb 6p": {"electrons_per_atom": 1.2, "centre_eV": null, "lower_mark_eV": null, "upper_mark_eV": -1.6}, "Cr 3d": {"electrons_per_atom": 4.4, "centre_eV": -2.48, "lower_mark_eV": -4.9, "upper_mark_eV": -0.8}, "Cl 3p": {"electrons_per_atom": 5.5, "centre_eV": -2.16, "lower_mark_eV": -3.7, "upper_mark_eV": -0.7}}, "shares_within_0.3_eV_of_the_valence_band_top_percent": {"Cl 3p": 69, "Pb 6s": 15, "Cr 3d": 13, "the rest": 2}, "shares_within_0.3_eV_of_the_conduction_band_bottom_percent": {"Cr 3d": 61, "Cl 3p": 31, "Pb 6p": 1, "the rest": 7}, "shares_of_the_highest_filled_state_percent": {"Cl 3p": 70, "Pb 6s": 15, "Cr 3d": 13, "the rest": 2}, "shares_of_the_lowest_empty_state_percent": {"Cr 3d": 62, "Cl 3p": 27, "Pb 6p": 3, "the rest": 9}, "other_spins_edge_below_the_valence_band_top_eV": 0.31, "other_spins_edge_above_the_conduction_band_bottom_eV": 1.33, "top_and_bottom_have_opposite_spins": false}, "structure": {"cell": {"a": 6.822, "c": 11.31}, "sites": [["Na", "2b", 0, 0, 0], ["Pb", "2c", "1/3", "2/3", 0.25], ["Cr", "2d", "2/3", "1/3", 0.25], ["Cl", "12i", 0.0572, 0.3808, 0.6274]], "relaxed_in": "r²SCAN+U+rVV10 (U = 1 eV on Cr)", "starting_structure": "a calculated one from the Alexandria database"}, "ground_state": {"method": "r²SCAN+U+rVV10", "program": "our DFT code", "energy_above_hull_meV_per_atom": 49, "magnetic_order": "ferromagnetic", "kind_of_order_is_decided_in_this_method": false}, "notes_on_the_results": {"notes": ["Part of Pb 6p lies far down, among the s bands, which pull its lower mark down to −14.5 eV, and can pull its centre too, which comes out at −4.59 eV, so neither is given as a value.", "The remaining notes are on the crystal's structure and ground state.", "The magnetic order is undecided, since the lowest states are too close to rank with confidence.", "The gap depends on the order: in r²SCAN+U+rVV10 and on the same k-points, another state, with opposed spins and no net moment, has a gap that is 0.10 eV wider."]}, "run_times": {"this_property": ["Our DFT code, r²SCAN+U+rVV10 single point with density of states (18 atoms, 75 k-points, 500-point k-mesh for the density of states, spin-polarised): 89 s on 16 vCPUs (Intel Xeon)."]}}